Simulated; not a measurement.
{"formula": "GeI2", "space_group": "P-3m1", "property": "the band gap in the modified Becke–Johnson potential, a semilocal stand-in for a hybrid", "method": {"name": "the mBJ potential, starting from the crystal as relaxed in r²SCAN+rVV10", "program": "VASP 6.6.1", "run_in": "mBJ", "in_general": "Tran and Blaha's potential (2009) is made for gaps. It is self-consistent on the ground state's structure and magnetic order, without spin–orbit coupling. In our tests against measured gaps, it erred by 0.2 eV without bias for 29 common s–p semiconductors, where r²SCAN was 0.55 too low. mBJ averaged 0.7 too low for wide-gap insulators, 0.4 for empty d shells and 1.3 for copper(I). Open d shells can be far off. VASP gives the potential and its levels, and our own scripts find the band edges.", "caveats": ["The authors of mBJ fitted its two parameters to the measured band gaps of 23 solids, and this crystal may have been among them."]}, "structure": {"cell": {"a": 4.223, "c": 6.895}, "sites": [["Ge", "1a", 0, 0, 0], ["I", "2d", "1/3", "2/3", 0.2534]], "relaxed_in": "r²SCAN+rVV10", "starting_structure": "a calculated one from the Materials Cloud three-dimensional crystals database, as copied in the data set Massive Atomic Diversity"}, "values": {"band_gap_in_mBJ_in_eV": 2.38, "excess_of_the_least_direct_gap_over_the_band_gap_in_mBJ_in_eV": 0.02}, "notes_on_the_results": {"notes": ["Band gap in mBJ, by VASP, on the structure that r²SCAN+rVV10 gave: 2.38 eV, indirect, from a point near k = (0.09, 0, 0.46) to A. At their nearest, the two edges' k-points lie 0.15 Å⁻¹ apart. The least direct gap is 2.39 eV, at A. Here k is in the reciprocal axes of the conventional cell.", "The potential's strength c, which follows from the cell's mean of |∇ρ|/ρ, is 1.23. Becke and Johnson's own potential has c = 1.", "Band gap in r²SCAN+rVV10 itself, by our DFT code in the ground state: 2.19 eV, indirect, from a point near k = (0.1, 0, 0.42) to A."]}, "run_times": {"this_calculation": ["VASP, mBJ ground state and band-edge search (3 atoms, 144 k-points): 61 s on 16 vCPUs (Intel Xeon)."]}}